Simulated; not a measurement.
{"formula": "Ag8SnSe6", "space_group": "Pmn2_1", "property": "relaxed structure and ground state", "method": {"name": "OFR2", "program": "VASP 6.6.1", "in_general": "The crystal is relaxed with density functional theory in VASP, a plane-wave PAW code, using OFR2, a meta-GGA functional that takes the density's Laplacian in place of the orbitals' kinetic energy, with spin. DFT starts from a learned potential's guess (PET-MAD or PET-OMat) where that lies near the starting structure, and from the starting structure too where the guess goes far. A few collinear magnetic orders are tried wherever a moment survives, and the relaxation keeps the starting symmetry unless such an order lowers it. All this is at 0 K, for perfectly ordered crystals, without zero-point energy, spin–orbit coupling, a Hubbard U or long-range dispersion forces. VASP gives the energies, forces and stresses, and our own optimiser moves the atoms and the cell, with the stress corrected for the finite cutoff. In our tests 14 of 17 magnets with up to four atoms gave a result, for 4 to 38 core-hours each, and most larger ones hadn't after three hours on 16 CPUs. Its stress missed its energy's slope by enough to move the volumes of elemental H, Mn and Fe by 4 to 5%, and its forces on Zr were noisy by up to 0.08 eV/Å. Two elements that it doesn't take here converged in it to energies that seem too low by over 0.1 eV per atom, and a compound could do the same.", "caveats": ["In our tests this functional took one or more elements, which it isn't run on, to energies that seem too low by over 0.1 eV per atom. A compound could do the same."]}, "values": {"volume_Å3_per_atom": 22.46, "density_g_per_cm3": 7.17, "formation_energy_eV_per_atom": -0.158, "band_gap_eV": 0.13, "least_direct_gap_eV": 0.13, "magnetic_order": "none"}, "structure": {"cell": {"a": 7.999, "b": 7.733, "c": 10.894}, "sites": [["Ag", "2a", 0, 0.1254, 0], ["Ag", "2a", 0, 0.2065, 0.4271], ["Ag", "4b", 0.2233, 0.6719, 0.0957], ["Ag", "4b", 0.214, 0.6124, 0.8255], ["Ag", "4b", 0.1903, 0.0352, 0.2217], ["Sn", "2a", 0, 0.7486, 0.4763], ["Se", "2a", 0, 0.3187, 0.2017], ["Se", "2a", 0, 0.5002, 0.6278], ["Se", "2a", 0, 0.7935, 0.9559], ["Se", "2a", 0, 1.0076, 0.6164], ["Se", "4b", 0.239, 0.2532, 0.8477]], "relaxed_in": "OFR2", "starting_structure": "a measured one from the Crystallography Open Database", "before_relaxation": {"space_group": "Pmn2_1", "cell": {"a": 7.917, "b": 7.822, "c": 11.045}, "sites": [["Ag", "2a", 0, 0.1106, 0], ["Ag", "2a", 0, 0.2229, 0.4368], ["Ag", "4b", 0.1839, 0.6562, 0.1106], ["Ag", "4b", 0.2044, 0.6023, 0.8099], ["Ag", "4b", 0.2058, 0.0287, 0.2284], ["Sn", "2a", 0, 0.7501, 0.4726], ["Se", "2a", 0, 0.303, 0.1999], ["Se", "2a", 0, 0.497, 0.6628], ["Se", "2a", 0, 0.784, 0.9569], ["Se", "2a", 0, 0.992, 0.6109], ["Se", "4b", 0.2387, 0.2485, 0.8506]]}}, "measured": ["Measured at an unlisted temperature: a = 7.917 Å, b = 7.822 Å and c = 11.045 Å (Gulay et al., Journal of Alloys and Compounds, 2002; COD 1509989). The relaxed volume is 1.5% smaller. In the measured cell, the relaxed fractional coordinates put the farthest atom 0.36 Å from its measured place. One Ag atom's nearest neighbours in the measured crystal include Se at 2.44 Å, and in the relaxed one those two lie 2.88 Å apart."], "notes_on_the_results": {"notes": ["Relaxed Ag₈SnSe₆: space group Pmn2_1, 30 atoms in the primitive cell, 22.46 Å³ per atom, 7.17 g/cm³", "Neighbours: Ag1 has 4 Se (1 at 2.61, 1 at 2.66 and 2 at 2.72 Å) and 2 Ag at 2.94 Å [AgSe₄, with angles of 89, 104, 107 and 135°]. Ag2 has 3 Se (1 at 2.57, 1 at 2.60 and 1 at 3.15 Å) and 6 Ag (2 at 2.90, 2 at 3.01 and 2 at 3.03 Å). Ag3 has 5 Se (3 at 2.53 to 2.82 and 2 at 3.33 to 3.46 Å) and 4 Ag at 2.98 to 3.37 Å. Ag4 has 4 Se at 2.63 to 2.88 Å and 3 Ag (1 at 2.90, 1 at 2.98 and 1 at 3.05 Å) [AgSe₄, with angles of 79 to 136°]. Ag5 has 3 Se (2 at 2.68 and 1 at 2.75 Å) and 5 Ag at 2.94 to 3.14 Å. Sn has 4 Se (2 at 2.51, 1 at 2.52 and 1 at 2.53 Å) [SnSe₄ tetrahedron, angles 102 to 112°]. Se1 has 8 Ag (6 at 2.60 to 2.71 and 2 at 3.46 Å). Se2 has 1 Sn at 2.53 Å and 5 Ag (2 at 2.61, 2 at 2.88 and 1 at 3.15 Å). Se3 has 5 Ag (2 at 2.53, 1 at 2.61 and 2 at 2.63 Å). Se4 has 1 Sn at 2.52 Å and 5 Ag (1 at 2.57, 2 at 2.75 and 2 at 3.33 Å). Se5 has 1 Sn at 2.51 Å and 4 Ag at 2.68 to 2.82 Å. The shortest Ag–Sn distance is 3.58 Å.", "DFT ends in this structure both from the starting structure and from a learned potential's guess.", "Formation energy: −0.158 eV per atom, from fcc Ag (space group Fm-3m), grey Sn (space group Fd-3m) and trigonal Se (space group P3_121).", "Magnetism: no moments survive from a start with parallel spins.", "Band gap (OFR2): 0.13 eV, direct, at Γ."]}, "run_times": {"this_calculation": ["The learned potential PET-MAD, first guess at the structure, which DFT may not use (30 atoms): 13 s on 4 vCPUs (AMD EPYC).", "VASP, OFR2 single point, 5 runs (30 atoms): from 11 min (8 k-points, spin-polarised, light settings) to 22 min (32 k-points) on 16 vCPUs (AMD EPYC), summing to 76 min.", "The learned potential PET-OMat, finite-difference Hessian to precondition DFT's relaxation, 2 runs (30 atoms): 9 to 13 s each on 4 vCPUs.", "VASP, OFR2 relaxation, 2 runs (30 atoms): 36 min (3×3×3 k-mesh, 5 steps) and 1.7 h (8 k-points, 14 steps) on 16 vCPUs (AMD EPYC).", "VASP, OFR2 single point with band energies (30 atoms, 36 k-points, bands at 80 k-points): 55 min on 16 vCPUs (Intel Xeon).", "Together these used 72 vCPU-hours."]}}